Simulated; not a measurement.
{"formula": "MgSiO3", "space_group": "P2_1/c", "property": "infrared spectrum", "method": {"name": "r²SCAN, from the harmonic vibrations at Γ and the Born charges", "program": "dft", "known_error": "In our tests of r²SCAN on 200 measured infrared and Raman lines of 41 crystals, half of the frequencies were within 1.6% and nine in ten within 7%, soft ones worst, but no intensity was compared with a measurement."}, "notes": ["By symmetry, the optical modes are 30Ag + 30Bg, seen in Raman spectra alone; and 29Au + 28Bu, seen in infrared spectra alone.", "The lines are at their harmonic, transverse frequencies. Stability away from Γ wasn't calculated. Only some are described one by one, mostly the strongest. Intensities are areas, averaged over directions and for a mole of the formula as it's written. A relative one has the largest as 100. Brackets give the direction of the field that is absorbed. Only the main shares of the kinetic energy are given. A line with no motion named may still stretch bonds.", "The remaining notes are on the crystal's structure and ground state.", "The gap in r²SCAN is typically 20 to 30% too narrow, by our tests."], "structure": {"cell": {"a": 9.375, "b": 8.81, "c": 5.166, "beta": 103.28}, "sites": [["Mg", "4e", 0.2441, 0.0127, 0.4574], ["Mg", "4e", 0.2489, 0.6536, 0.4652], ["Si", "4e", 0.0536, 0.1629, 0.825], ["Si", "4e", 0.4567, 0.159, 0.2527], ["O", "4e", 0.1057, 0.193, 0.1542], ["O", "4e", 0.1239, 0.6604, 0.7474], ["O", "4e", 0.1344, 0.0176, 0.7447], ["O", "4e", 0.3665, 0.6604, 0.1797], ["O", "4e", 0.3769, 0.5009, 0.6979], ["O", "4e", 0.3938, 0.2185, 0.5114]], "relaxed_in": "r²SCAN", "starting_structure": "a measured one from the Crystallography Open Database"}, "values": {"infrared_active_lines": 57, "strongest_line_cm-1": 936, "its_intensity_km_per_mol": 461, "total_intensity_km_per_mol": 3402, "highest_polar_longitudinal_frequency_cm-1": 1155, "lines": [{"frequency_cm-1": 122, "symmetry": "Au (∥ b)", "relative_intensity": 0, "raman_active": false, "kinetic_energy": "O 60%, Si 25%"}, {"frequency_cm-1": 461, "symmetry": "Bu (⊥ b)", "relative_intensity": 30, "raman_active": false, "kinetic_energy": "O 69%, Mg 21%"}, {"frequency_cm-1": 507, "symmetry": "Bu (⊥ b)", "relative_intensity": 56, "raman_active": false, "kinetic_energy": "O 69%, Si 20%"}, {"frequency_cm-1": 848, "symmetry": "Bu (⊥ b)", "relative_intensity": 54, "raman_active": false, "kinetic_energy": "O 78%, Si 22%", "motion": "stretches Si–O"}, {"frequency_cm-1": 889, "symmetry": "Au (∥ b)", "relative_intensity": 44, "raman_active": false, "kinetic_energy": "O 70%, Si 30%", "motion": "stretches Si–O"}, {"frequency_cm-1": 931, "symmetry": "Bu (⊥ b)", "relative_intensity": 54, "raman_active": false, "kinetic_energy": "O 79%, Si 21%", "motion": "stretches Si–O"}, {"frequency_cm-1": 936, "symmetry": "Bu (⊥ b)", "relative_intensity": 100, "raman_active": false, "kinetic_energy": "O 66%, Si 34%", "motion": "stretches Si–O"}, {"frequency_cm-1": 1052, "symmetry": "Bu (⊥ b)", "relative_intensity": 43, "raman_active": false, "kinetic_energy": "O 61%, Si 39%", "motion": "stretches Si–O"}, {"frequency_cm-1": 1072, "symmetry": "Au (∥ b)", "relative_intensity": 52, "raman_active": false, "kinetic_energy": "O 60%, Si 40%", "motion": "stretches Si–O"}, {"frequency_cm-1": 1151, "symmetry": "Bu (⊥ b)", "relative_intensity": 2, "raman_active": false, "kinetic_energy": "O 57%, Si 42%", "motion": "stretches Si–O"}], "all_absorbing_lines_cm-1": [122, 154, 200, 200, 219, 221, 226, 240, 244, 262, 280, 280, 295, 298, 304, 321, 327, 341, 347, 353, 356, 363, 376, 399, 417, 422, 424, 435, 438, 458, 461, 471, 479, 484, 491, 507, 510, 536, 539, 557, 566, 645, 679, 725, 738, 848, 889, 902, 915, 931, 936, 1007, 1008, 1021, 1052, 1072, 1151], "their_relative_intensities": [0, 1, 0, 0, 0, 7, 15, 0, 4, 0, 0, 8, 15, 0, 4, 2, 7, 26, 9, 9, 5, 6, 0, 0, 11, 2, 4, 3, 4, 17, 30, 2, 19, 25, 16, 56, 1, 8, 0, 15, 1, 10, 3, 3, 4, 54, 44, 0, 4, 54, 100, 20, 8, 3, 43, 52, 2]}, "ground_state": {"method": "r²SCAN", "program": "dft", "energy_above_hull_meV_per_atom": 0, "magnetic_order": "none"}, "notes_on_the_results": {"notes": ["The Born charges, as means over directions and each element's atoms, are 2.13 for Mg, 3.15 for Si and −1.76 for O."]}, "run_times": {"this_property": ["r²SCAN DFPT Γ-point phonons, permittivity and Born charges with their ground state (40 atoms, 24 k-points): 11 min on 16 vCPUs (AMD EPYC)."]}}